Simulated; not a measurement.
{"formula": "Bi4Te3Se3", "space_group": "Cm", "property": "Raman spectrum", "method": {"name": "harmonic modes at Γ, from force constants by displacements in r²SCAN+rVV10, and Born charges and Raman tensors by perturbation theory in r²SCAN, with Placzek's formula for a powder's areas at 532 nm and 300 K, off resonance", "program": "The DFT code, with our own scripts for the modes, their symmetries and their areas", "known_error": "In our tests on 40 insulators, half of 110 measured Raman lines were met within 1.4%, and nine in ten within 7%."}, "notes": ["Strongest means of largest area. Widths aren't calculated, and a narrow line may stand taller.", "Only a few kinds of bond are examined in naming a mode's motion, so it may also stretch others.", "Polar modes are given at their transverse frequencies, with only the Raman area that is scattered within about 15 cm⁻¹ of those. Their longitudinal and oblique waves scatter at other frequencies, and are left out of the lines, the total and the shares.", "The vibrations are calculated without spin–orbit coupling, which can shift them with such heavy atoms.", "Stability away from Γ wasn't calculated.", "The remaining notes are on the crystal's structure and ground state.", "The ground state's two gaps alone don't show whether spin–orbit coupling has inverted the bands.", "Without spin–orbit coupling, the gap in r²SCAN+rVV10 of a compound of Pb, Bi or Po can be far wider than the real one, as it is in PbTe and Bi₂Te₃.", "With spin–orbit coupling a gap in r²SCAN+rVV10 is usually too narrow, unless the bands are inverted, so it needn't be nearer the real one than the gap without."], "caution": "Some of these results are doubtful; see the notes after them.", "values": {"lines_allowed_by_symmetry": 27, "strongest_line_cm-1": null, "strongest_line_percent_of_area": null, "strongest_line_efficiency_1e-9_per_cm_per_sr": null, "total_efficiency_1e-9_per_cm_per_sr": null, "lines": [{"frequency_cm-1": 37, "symmetry": "A″", "area_percent_of_strongest": null, "kinetic_energy_and_motion": "Bi 77%, Te 19%"}, {"frequency_cm-1": 38, "symmetry": "A′", "area_percent_of_strongest": null, "kinetic_energy_and_motion": "Bi 76%, Te 19%"}, {"frequency_cm-1": 38, "symmetry": "A′", "area_percent_of_strongest": null, "kinetic_energy_and_motion": "Bi 76%, Te 19%"}, {"frequency_cm-1": 41, "symmetry": "A″", "area_percent_of_strongest": null, "kinetic_energy_and_motion": "Bi 77%, Te 18%"}, {"frequency_cm-1": 51, "symmetry": "A′", "area_percent_of_strongest": null, "kinetic_energy_and_motion": "Bi 82%, Te 15%"}, {"frequency_cm-1": 51, "symmetry": "A″", "area_percent_of_strongest": null, "kinetic_energy_and_motion": "Bi 77%, Te 22%"}, {"frequency_cm-1": 64, "symmetry": "A′", "area_percent_of_strongest": null, "kinetic_energy_and_motion": "Bi 65%, Te 21%"}, {"frequency_cm-1": 65, "symmetry": "A′", "area_percent_of_strongest": null, "kinetic_energy_and_motion": "Bi 58%, Te 37%"}, {"frequency_cm-1": 73, "symmetry": "A″", "area_percent_of_strongest": null, "kinetic_energy_and_motion": "Se 62%, Bi 30%; stretches Bi–Se"}, {"frequency_cm-1": 74, "symmetry": "A′", "area_percent_of_strongest": null, "kinetic_energy_and_motion": "Bi 41%, Se 31%, Te 28%; stretches Bi–Se"}, {"frequency_cm-1": 79, "symmetry": "A′", "area_percent_of_strongest": null, "kinetic_energy_and_motion": "Bi 46%, Te 37%, Se 18%"}, {"frequency_cm-1": 82, "symmetry": "A″", "area_percent_of_strongest": null, "kinetic_energy_and_motion": "Te 36%, Se 34%, Bi 30%; stretches Bi–Se and Bi–Te"}, {"frequency_cm-1": 90, "symmetry": "A′", "area_percent_of_strongest": null, "kinetic_energy_and_motion": "Se 59%, Te 32%; stretches Bi–Se"}, {"frequency_cm-1": 108, "symmetry": "A″", "area_percent_of_strongest": null, "kinetic_energy_and_motion": "Te 68%, Bi 22%; stretches Bi–Te"}, {"frequency_cm-1": 110, "symmetry": "A′", "area_percent_of_strongest": null, "kinetic_energy_and_motion": "Te 69%, Bi 27%; stretches Bi–Te"}, {"frequency_cm-1": 114, "symmetry": "A″", "area_percent_of_strongest": null, "kinetic_energy_and_motion": "Te 64%, Bi 23%; stretches Bi–Te"}, {"frequency_cm-1": 115, "symmetry": "A′", "area_percent_of_strongest": null, "kinetic_energy_and_motion": "Se 62%, Bi 19%, Te 19%; stretches Bi–Se"}, {"frequency_cm-1": 117, "symmetry": "A′", "area_percent_of_strongest": null, "kinetic_energy_and_motion": "Se 44%, Te 41%, Bi 15%; stretches Bi–Se and Bi–Te"}, {"frequency_cm-1": 120, "symmetry": "A″", "area_percent_of_strongest": null, "kinetic_energy_and_motion": "Se 62%, Te 35%; stretches Bi–Se"}, {"frequency_cm-1": 123, "symmetry": "A′", "area_percent_of_strongest": null, "kinetic_energy_and_motion": "Se 49%, Te 40%"}, {"frequency_cm-1": 129, "symmetry": "A″", "area_percent_of_strongest": null, "kinetic_energy_and_motion": "Se 93%; stretches Bi–Se"}, {"frequency_cm-1": 131, "symmetry": "A′", "area_percent_of_strongest": null, "kinetic_energy_and_motion": "Te 48%, Se 29%, Bi 24%; stretches Bi–Te"}, {"frequency_cm-1": 138, "symmetry": "A′", "area_percent_of_strongest": null, "kinetic_energy_and_motion": "Se 84%; stretches Bi–Se"}, {"frequency_cm-1": 140, "symmetry": "A′", "area_percent_of_strongest": null, "kinetic_energy_and_motion": "Se 50%, Te 26%, Bi 24%"}, {"frequency_cm-1": 146, "symmetry": "A′", "area_percent_of_strongest": null, "kinetic_energy_and_motion": "Se 44%, Bi 31%, Te 26%"}, {"frequency_cm-1": 151, "symmetry": "A′", "area_percent_of_strongest": null, "kinetic_energy_and_motion": "Te 42%, Bi 40%, Se 18%; stretches Bi–Te"}, {"frequency_cm-1": 164, "symmetry": "A′", "area_percent_of_strongest": null, "kinetic_energy_and_motion": "Se 45%, Bi 36%, Te 19%"}], "optical_modes_by_where_symmetry_allows_them": {"Raman and infrared": "18A′ + 9A″"}, "mean_electronic_permittivity": 19.04}, "structure": {"cell": {"a": 20.549, "b": 4.264, "c": 7.378, "beta": 96.98}, "sites": [["Bi", "2a", 0, 0, 0], ["Bi", "2a", 0.1828, 0, 0.3901], ["Bi", "2a", 0.4979, 0, 0.4997], ["Bi", "2a", 0.6821, 0, 0.8997], ["Te", "2a", 0.4124, 0, 0.8071], ["Te", "2a", 0.7687, 0, 0.5904], ["Te", "2a", 0.9117, 0, 0.3011], ["Se", "2a", 0.092, 0, 0.6976], ["Se", "2a", 0.2568, 0, 0.0873], ["Se", "2a", 0.5904, 0, 0.1982]], "relaxed_in": "r²SCAN+rVV10", "starting_structure": "a calculated one from the Alexandria database"}, "ground_state": {"method": "r²SCAN+rVV10", "program": "dft", "energy_above_hull_meV_per_atom": 1, "magnetic_order": "none"}, "notes_on_the_results": {"notes": ["In r²SCAN+rVV10 the least direct gap is only 0.48 eV, under our limit of 0.7 eV, below which a response of third order depends strongly on the gap, and may not be converged. So the lines' areas are unsettled, and nothing that rests on them counts as a value.", "Its lines under 50 cm⁻¹ aren't counted among the strongest, in the shares or in the efficiencies. They lie close to the laser's own line, and their areas go nearly as the inverse square of an unsure frequency. As calculated, and in percent of the strongest line above 50 cm⁻¹, those areas are 16 at 37, 17 at 38, 2 at 38 and under 1 at 41 cm⁻¹.", "By the unsettled areas, the line of largest area above 50 cm⁻¹, at 65 cm⁻¹ and of symmetry A′, has an efficiency of 83033 × 10⁻⁹ per cm and steradian, and 20% of the area of all the transverse lines above 50 cm⁻¹. Together, they have 415681 × 10⁻⁹ per cm and steradian.", "The line at 114 cm⁻¹ is 96% as strong as the strongest, so a small error could make them change places.", "In the vibration at 65 cm⁻¹, with the largest move of an atom taken as 0.1 Å, the first-order changes of length include 0.00 to +0.08 Å for Bi–Se (2.85 to 3.12 Å long, and changing most at 3.10) and −0.01 to +0.02 Å for Bi–Te (3.03 to 3.06 Å long, and changing most at 3.03).", "For the three strongest lines above 50 cm⁻¹ by the unsettled areas, the sites with at least 15% of the kinetic energy are: Bi1 (22%), Bi4 (17%) and Te3 (17%) in the A′ line at 65 cm⁻¹; Te3 (29%), Te2 (20%) and Te1 (15%) in the A″ line at 114 cm⁻¹; Se2 (44%) in the A′ line at 164 cm⁻¹. An element's sites are numbered in the structure's order.", "With a least direct gap of only 0.48 eV in r²SCAN+rVV10, the Raman strengths are rough, and in our test a gap of 1.2 eV gave ZnO the wrong strongest line. They grow fast as a gap narrows, so any error in the gap shows in them, and a laser of 2.33 eV that is near the real gap, or above it, gives other strengths, by resonance."]}, "run_times": {"this_property": ["r²SCAN+rVV10 finite-difference Γ-point phonons with their ground state (10 atoms, 135 k-points): 4.3 min on 16 vCPUs (AMD EPYC).", "r²SCAN DFPT permittivity and Born charges with their ground state (10 atoms, 135 k-points, further k-points of its own for the field's response): 2.7 min on 16 vCPUs (AMD EPYC).", "r²SCAN DFPT Raman tensors and χ⁽²⁾ with their ground state (10 atoms, 36 k-points, 600-point k-mesh for the density and further k-points of its own for the field's response): 67 min on 16 vCPUs (Intel Xeon).", "Together these used 20 vCPU-hours."]}}